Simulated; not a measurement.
{"formula": "Ca3SnSe4", "space_group": "Cmmm", "property": "band gap", "method": {"name": "HSE06, without phonons or spin–orbit coupling, but for the values that name the coupling", "program": "dft", "known_error": "In our tests on 150 semiconductors to which it gave 1 to 4 eV, HSE06 missed the measured gap by 0.3 eV on average, and was up to about 1 eV too narrow in ionic ones."}, "notes": ["The change that spin–orbit coupling makes to the gap is from HSE06 made self-consistent with it.", "Coordinates of k are in the reciprocal axes of the conventional cell."], "caution": "The crystal's structure or ground state is in some doubt; see the notes after the results.", "structure": {"cell": {"a": 8.431, "b": 11.904, "c": 4.198}, "sites": [["Ca", "2a", 0, 0, 0], ["Ca", "4f", 0.25, 0.25, 0.5], ["Sn", "2b", 0.5, 0, 0], ["Se", "4h", 0.2448, 0, 0.5], ["Se", "4i", 0, 0.2479, 0]], "relaxed_in": "r²SCAN+rVV10", "starting_structure": "a calculated one from the Alexandria database"}, "values": {"band_gap_eV": 2.39, "gap_type": "indirect, but nearly direct", "valence_top_at": "zone-boundary point k = (0.5, 0.5, 0)", "conduction_bottom_at": "Γ", "least_direct_gap_eV": 2.41, "least_direct_gap_at": "zone-boundary point k = (0.5, 0.5, 0)", "band_gap_with_spin_orbit_eV": 2.37, "gap_type_with_spin_orbit": "direct, or nearly so", "least_direct_gap_with_spin_orbit_eV": 2.37}, "ground_state": {"method": "r²SCAN+rVV10", "program": "dft", "energy_above_hull_meV_per_atom": 39, "band_gap_eV": 1.95, "band_gap_with_spin_orbit_eV": 1.93, "magnetic_order": "none"}, "notes_on_the_results": {"notes": ["The remaining notes are on the crystal's structure and ground state.", "Another structure of this formula, one from Alexandria in space group P4/mmm, lies 18 meV per atom below the crystal."]}, "run_times": {"this_property": ["HSE06 single point with band energies (8 atoms, 54 k-points, bands at 6 k-points): 20 s on 16 vCPUs (AMD EPYC).", "HSE06 single point (8 atoms, 16 k-points): 10 s on 16 vCPUs (AMD EPYC).", "HSE06+SOC single point (8 atoms, 16 k-points): 37 s on 16 vCPUs (AMD EPYC).", "Together these used 18 vCPU-minutes."]}}